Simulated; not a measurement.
{"formula": "Pr2Nd3PuN6", "space_group": "C2/m", "property": "magnetic ground state among collinear orders", "method": {"name": "r²SCAN", "program": "our DFT code", "known_error": "On compounds of Ce, Yb and the actinides in our tests, it told rightly whether a magnet has a net moment or is an antiferromagnet in 29 of 41, and gave moments to 30 of 43 that have no magnetic order."}, "notes": ["The moments are spins alone, and a site's is that within a sphere whose radius is about 0.4 of its atom's shortest bond.", "A label such as N1 counts that element's sites, in the structure's order.", "The values with spin–orbit coupling rest on a further run, with no atom moved and the spins started along c. All the others leave it out. That run, and the one without it on the same k-points, are VASP's in r²SCAN, since our DFT code can't add it with our PAW files that hold 4f electrons in the core. VASP's hold them there too. A small change in an actinide's spin doesn't show that the coupling matters little.", "The polarisation is averaged over about 0.1 eV.", "Pr and Nd are calculated as trivalent, with their 4f electrons held in the core, so those moments and levels are left out. Their PAW files are pslibrary's, regenerated with an added f projector that was set by agreement with VASP.", "A partly filled 5f shell has several states in r²SCAN, and a calculation can end in one that is up to 0.1 eV per atom above the lowest, with another gap and another ranking of the magnetic orders. In our tests, r²SCAN's volumes for metals with moments on plutonium ran from 6% too small to 10% too large.", "The moments on plutonium are the spins alone, without the orbital moment, which opposes the spin and is usually as large or larger. The real moments on plutonium, and their order, may be quite different, and in many such metals they vanish.", "DFT can miss strong correlation in the 5f bands of plutonium, so the real states at the Fermi level may be quite different.", "The ground state's values with spin–orbit coupling are our DFT code's without it, plus the changes that VASP finds in r²SCAN, since our DFT code can't add it with our PAW files that hold 4f electrons in the core.", "r²SCAN can give a metal moments that are too large, or that the real one lacks, and can choose the wrong order."], "caution": "Some of these results are doubtful; see the notes after them.", "structure": {"cell": {"a": 6.292, "b": 10.895, "c": 6.286, "beta": 109.52}, "sites": [["Pr", "4g", 0, 0.1668, 0], ["Nd", "2c", 0, 0, 0.5], ["Nd", "4h", 0, 0.3351, 0.5], ["Pu", "2b", 0, 0.5, 0], ["N", "4i", 0.2638, 0, 0.246], ["N", "8j", 0.2391, 0.342, 0.2433]], "relaxed_in": "r²SCAN", "starting_structure": "a calculated one from the Alexandria database"}, "values": {"magnetic_order_without_4f_moments": "ferromagnetic", "kind_of_order_is_decided_in_this_method": false, "net_moment_without_4f_moments_μB_per_formula_unit": 4.38, "magnetisation_without_4f_moments_T": 0.25, "site_moments_without_4f_moments_μB": {"Pu": 3.96, "N1": -0.05, "N2": -0.06}, "spin_polarisation_at_fermi_level_percent_without_4f_moments": 60, "with_spin_orbit": {"sizes_of_spin_moments_without_4f_moments_μB": {"Pu": 3.87}, "net_spin_moment_without_4f_moments_μB_per_formula_unit": 4.36}, "without_it_on_the_same_k_points": {"sizes_of_spin_moments_without_4f_moments_μB": {"Pu": 3.95}, "net_spin_moment_without_4f_moments_μB_per_formula_unit": 4.42}, "list_of_orders": [{"order": "parallel spins", "energy_meV_per_magnetic_atom": 0}, {"order": "spins opposed in 1/4 of the Pu–Pu pairs at 6.29 Å and all at 7.26 Å", "energy_meV_per_magnetic_atom": 2.9}, {"order": "spins opposed in half of the Pu–Pu pairs at 6.29 Å and none at 7.26 Å", "energy_meV_per_magnetic_atom": 3.1}, {"order": "spins opposed in half of the Pu–Pu pairs at 6.29 Å and all at 7.26 Å", "energy_meV_per_magnetic_atom": 5.7}]}, "ground_state": {"method": "r²SCAN", "program": "our DFT code", "energy_above_hull_meV_per_atom": 0}, "notes_on_the_results": {"notes": ["By their coarse meshes of k-points, the list's energies can be several meV off.", "The magnetic order is undecided, since the lowest states are too close to rank with confidence. One of them has opposed spins and no net moment, and the values are for another.", "This is the lowest state found from seven collinear starts. The list's distances and energies, per Pu, are from rougher runs with fewer k-points, on the structure relaxed from parallel spins. With the full k-points, and relaxed only where that promised a gain, the best other state lies 1.0 meV per Pu higher. The list leaves out further states, from +11.2 up.", "Spin–orbit coupling takes the ground state's density of states at the Fermi level from 0.29 to 0.35 per eV per atom."]}}